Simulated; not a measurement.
{"formula": "Ti2CN", "space_group": "P4/mmm", "property": "dilute substitutional solute", "of": {"solute": "Te"}, "method": {"name": "r²SCAN supercell, relaxed in a fixed cell and corrected for its strain", "program": "dft", "known_error": "In pure non-magnetic metals, plain r²SCAN missed 22 measured heats of solution by 0.13 eV on average and up to 0.5, 32 changes of volume by 0.6 Å³ and up to 3.8, with transition metals' the worst, and 18 bindings with a vacancy by 0.07 eV and up to 0.2, and all three heats at saturation were 0.3 to 0.7 eV too high; no compound was checked."}, "notes": ["One atom of Te took the place of one of N or C or Ti in a supercell of 72 atoms that repeats every 9.6 Å, and the atoms were relaxed in the fixed cell. Each of four unlike sites was calculated.", "No site between the atoms was calculated. Each relaxation kept its starting symmetry, so a lower form with less would have been missed. Zero-point motion and the entropy of vibrations are left out.", "An element's sites are numbered in the order in which the structure lists them."], "caution": "Some of these results are doubtful; see the notes after them.", "values": {"replaces": "N", "heat_of_solution_from_its_element_eV": 6.21, "chemical_potential_of_the_replaced_atom_for_that_heat_from_its_element_eV": -2.87, "heat_of_solution_at_saturation_eV": 6.93, "change_of_volume_Å3_per_solute_atom": 22.7}, "structure": {"cell": {"a": 3.025, "c": 4.275}, "sites": [["Ti", "1a", 0, 0, 0], ["Ti", "1d", 0.5, 0.5, 0.5], ["C", "1b", 0, 0, 0.5], ["N", "1c", 0.5, 0.5, 0]], "relaxed_in": "r²SCAN", "starting_structure": "an ordered model of a disordered alloy, made by putting other elements into a structure from the Materials Project or the Crystallography Open Database and relaxing it with the learned potential PET-OMat"}, "ground_state": {"method": "r²SCAN", "program": "dft", "energy_above_hull_meV_per_atom": 6, "magnetic_order": "none"}, "notes_on_the_results": {"notes": ["Its heat of solution on N is 6.21 eV, counted from trigonal Te (space group P3_121). That is for the growth of the host that favours the solute most, with a chemical potential, counted from the element at 0 K, of −2.87 eV for N, in equilibrium with solid Ti₆C₃N₂ (structure by analogy). It would be 6.77 eV on C, 6.87 eV on Ti2 and 6.87 eV on Ti1, in the growth that favours each. So those differences aren't site preferences. In a growth in which the host is poorest in N, the Te prefers the site of N to that of C by 0.57 eV. In a growth in which the host is poorest in C, the Te prefers the site of N to that of C by 0.56 eV. In a growth in which the host is poorest in Ti, the Te prefers the site of Ti2 to that of N by 0.33 eV. At saturation the heat on N is 6.93 eV, with chemical potentials, counted from the elements at 0 K, of −0.72 eV for Te and −2.87 eV for N, in equilibrium with solid Ti₃C₂N from Alexandria, solid Ti₅Te₈ from the Materials Project and solid Ti₆C₃N₂ (structure by analogy). That heat depends on how stable solid Ti₃C₂N and solid Ti₆C₃N₂ really are, for which only a predicted structure was used. The higher that is, the less dissolves.", "Relaxing moves the nearest atoms: 6 Ti by 0.30 Å outwards on average. By the cell's stress and the host's bulk modulus, each atom of Te would swell the crystal by 22.7 Å³, or 232% of a mean atom's volume. For the fixed cell's strain, 0.42 eV has been taken off its energy there. For so large a misfit, larger cells changed the heats by up to 0.2 eV in our tests. No moment was put on the solute.", "The remaining notes are on the crystal's structure and ground state.", "The crystal lies 6 meV per atom above another structure of this formula, one from our own calculations in space group I4_1/amd."]}, "run_times": {"this_property": ["Choice of a supercell: 3 s on 16 vCPUs (AMD EPYC).", "r²SCAN single point, 11 runs: from 10 s (4 atoms, 3,888 k-points) to 3.2 min (72 atoms, 6×6×6 k-mesh) on 16 vCPUs (AMD EPYC), summing to 16 min.", "r²SCAN relaxation in a fixed cell, 8 runs (72 atoms, 3×3×3 k-mesh): from 29 s (4 steps) to 50 s (7 steps) on 16 vCPUs (AMD EPYC), summing to 5.3 min.", "Together these used 5.6 vCPU-hours.", "Its runs, timed or not, include those on the perfect crystal, but not any shared ones behind its elements' energies and its competing phases."]}}